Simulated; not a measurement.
{"formula": "Au2ZnAl", "space_group": "Cm", "property": "orbital make-up of the electronic states", "method": {"name": "r²SCAN, with Löwdin's projections of the states", "program": "our DFT code", "known_error": "In our tests on 61 crystals, our DFT code and VASP agreed within 0.05 eV on a centre and 1 point on a share nine times in ten, but another choice of orbitals often changes a share by 10 to 60% of itself, and typically moves a centre by 0.1 eV, or by 0.3 for an early metal's d and 0.7 for a metal's p."}, "notes": ["Our DFT code projects the states on free atoms' orbitals, made orthogonal by Löwdin's method, and our own script averages over energy, so counts and shares are approximate.", "A shell's centre is the mean energy of the middle 80% of its filled states, over all its element's atoms, and its marks are the means around their 10% and 90% points. Its count includes its share of the bonds, so a formally empty shell has one too.", "In our tests against measurement (in arXiv:1505.05245 and arXiv:2007.11150), r²SCAN put the d states of Zn and Cd 1.6 to 3.2 eV too high.", "Energies are from the Fermi level, and states are counted down to −12 eV, or −17 for Zn 3d and Al 3p. A shell may have gaps between its marks, so its centre is a mean and needn't be a level. Weight in a distant band can pull a mark far out, and the centre too.", "Densities of states are of both spins, and are converged to about 5%, except beside narrow peaks and in dips. Those at the Fermi level are averaged over about 0.1 eV, so beside a steep edge they take in its tail.", "These states are calculated without spin–orbit coupling, which would split Au 5d."], "caution": "Some of these results are doubtful; see the notes after them.", "structure": {"cell": {"a": 9.097, "b": 3.325, "c": 4.4, "beta": 104.63}, "sites": [["Au", "2a", 0, 0, 0], ["Au", "2a", 0.2354, 0, 0.6451], ["Zn", "2a", 0.4927, 0, 0.4886], ["Al", "2a", 0.7384, 0, 0.1532]], "relaxed_in": "r²SCAN", "starting_structure": "a calculated one from the Alexandria database"}, "values": {"filled_shells": {"Au 5d": {"electrons_per_atom": 9.7, "centre_eV": -5.55, "lower_mark_eV": -7.4, "upper_mark_eV": -3.9}, "Zn 3d": {"electrons_per_atom": 10.0, "centre_eV": -7.97, "lower_mark_eV": -8.4, "upper_mark_eV": -6.7}, "Al 3p": {"electrons_per_atom": 2.7, "centre_eV": -4.62, "lower_mark_eV": -8.6, "upper_mark_eV": -1.0}}, "states_at_the_fermi_level_per_eV_per_atom": 0.2, "mean_states_per_eV_per_atom_in_ranges_from_the_fermi_level": {"−1.5 to 0 eV": 0.25, "−0.3 to 0 eV": 0.21, "0 to 0.3 eV": 0.22, "0 to 1.5 eV": 0.25}, "shares_at_the_fermi_level_percent": {"Al 3p": 27, "Au 5d": 15, "Zn 3d": 1, "the rest": 58}, "states_at_the_fermi_level_per_eV_per_atom_of_its_element": {"Au 5d": 0.059, "Zn 3d": 0.006, "Al 3p": 0.22}}, "ground_state": {"method": "r²SCAN", "program": "our DFT code", "energy_above_hull_meV_per_atom": 39, "magnetic_order": "none"}, "notes_on_the_results": {"notes": ["Within 1.5 eV of the Fermi level the density of states, per eV and atom and averaged over about 0.1 eV, is highest (0.33) at −1.35 eV. Within 1.5 eV of the Fermi level it is lowest (0.20) at the Fermi level.", "The rest of the states lies in shells that aren't named, such as most elements' outer s, or in no orbital, as between the atoms. At the Fermi level it is so large that the named shells are a poor description. Most metals' empty p shells aren't projected on, so their neighbours' counts and shares take in part of that weight.", "The remaining notes are on the crystal's structure and ground state.", "Another structure of this formula, one from Alexandria in space group P4mm, lies 27 meV per atom below the crystal."]}, "run_times": {"this_property": ["Our DFT code, r²SCAN single point with density of states (4 atoms, 968 k-points, 7,056-point k-mesh for the density of states): 47 s on 16 vCPUs (Intel Xeon)."]}}